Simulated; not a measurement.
{"fragment": "CH3C(C)CH2", "formula": "C4H5", "face": "RuAl(100)", "about": "Part of a network of reactions for the thermal atomic layer deposition of RuAl on itself. The slab was cut from the crystal at rev-vdW-DF2's lattice (a = 2.993 Å), and is 8.8 Å thick, with its lowest 57% of atoms held and Al outermost. In rev-vdW-DF2 it had the lowest surface energy of 8 endings of 5 low-index faces that aren't polar, each in its smallest cell, at chemical potentials midway between those of the film's equilibria with its two neighbouring solids. In rev-vdW-DF2's tests of this slab with Cl, CO and an adatom, a finer k-mesh than the energies' moved an energy of adsorption by up to 0.02 eV (0.9%), a wider cell (where the site was the same) by 0.02 eV (0.9%), and more held layers by 0.02 eV (1.2%), where the percentages are of those energies' mean size.", "method": "Plane-wave PAW DFT. rev-vdW-DF2 made the structures and vibrations, from starts that learned potentials proposed, and r²SCAN+rVV10, optB88-vdW and RPBE are single points on those structures. optB88-vdW is close kin to rev-vdW-DF2, so their agreement shows little, and RPBE has no dispersion, so it binds large fragments too weakly. A star marks what is adsorbed. Each fragment is alone in its cell on a clean face, where a film that grows is crowded and rough. Energies are electronic, with no zero-point energy unless they say so. The slab is Al48Ru36, with its lowest 48 atoms held, in a cell of 1.07 nm² by 25 Å, with a dipole correction. Its k-mesh is 2×2 shifted for structures and 3×3 for energies, which are extrapolated from a Gaussian smearing of 0.2 eV. Each energy had a search for lower electronic states. rev-vdW-DF2's also tested for a magnet, and the other methods have spin only where it found one. Free molecules and solids were relaxed in rev-vdW-DF2 too, in cells and meshes of their own, and each method has one cutoff for them and the slab. Atoms count as bonded within 1.22 times the sum of their covalent radii plus 0.1 Å, and hollows of different stacking aren't told apart. Wavenumbers are with the slab held still, so by the reduced mass the stretch of a bond to one of its atoms is too low, by up to about half where that atom is much the lighter.", "search": "The learned potential PET-MAD relaxed 112 starts, which were made by docking it at random sites. It then tried 64 changes to the lowest. Another learned potential relaxed 144 more starts. DFT relaxed 2 of the proposed structures.", "known_errors": ["Against 9 binding energies of H, O and small molecules on Ru, Rh and Ir, derived from measurements, the mean absolute error was 0.33 eV (29% of the mean size) in rev-vdW-DF2, 0.49 (43%) in r²SCAN+rVV10, 0.33 (29%) in optB88-vdW and 0.29 (25%) in RPBE. In rev-vdW-DF2, all of them were too strong. RPBE's error is mostly that of NH₃ and two alkanes, which it binds too weakly or not at all. In rev-vdW-DF2, 7 differences between them of over 0.2 eV (0.61 on average) were 25% off, and 100% had the right sign. So rev-vdW-DF2 missed our pass mark (0.2 eV and 25%, with differences under 50% off and 85% right in sign). Trends between faces are barely tested. No measured case had a halogen, a precursor or a large ligand, or was on Mo or a compound.", "A random 75 early fragments were searched again, about three times as hard and from another seed. In rev-vdW-DF2 that found a state over 0.1 eV lower (3% of a mean formation energy) in 6 of them, by at most 0.8 eV. The larger ones among them had had about 50 to 65 starts on PET-MAD, where later ones have 112."], "first_starts_that_became_something_else_on_PET-MAD": {"cyclo[C(CH3)CCH2]*": 8}, "formation_energy_eV": {"reaction": "4 CH4(g) → CH3C(C)CH2* + 5.5 H2(g)", "rev-vdW-DF2": 4.03, "r²SCAN+rVV10": 4.64, "optB88-vdW": 3.95, "RPBE": 5.11, "range": "1.16 eV, 26% of their mean size (0.69 eV without RPBE)", "signs": "agree"}, "in_rev-vdW-DF2": {"bonded": "C to 3 Al and 1 Ru; C to 1 Al", "bonds_to_the_slab_Å": {"C1–Al(s)": [1.93, 2.27, 2.44], "C1–Ru(s)": [2.27], "C3–Al(s)": [2.01]}, "own_bonds_Å": {"C1–C2": 1.38, "C2–C3": 1.5, "C3–H4": 1.11, "C3–H5": 1.11, "C2–C6": 1.51, "C6–H7": 1.1, "C6–H8": 1.1, "C6–H9": 1.1}, "bader_charge_e": -2.05, "bader_charges_e": {"C1": -1.35, "C2": -0.05, "C3": -0.62, "H4": -0.03, "H5": -0.02, "C6": 0.02, "H7": 0.0, "H8": -0.0, "H9": 0.0}, "work_function_eV": {"clean": 3.36, "with_it": 3.53}, "d_band_centre_of_the_bonded_atoms_when_clean_eV": -1.24, "largest_move_of_a_slab_atom_Å": 0.23, "poses_and_their_eV_above_it_on_the_structures_mesh": [["C to 3 Al and 1 Ru; C to 1 Al", 0.0], ["C to 2 Al; C to 1 Al", 0.25]], "structure_Å": "C1 0.00 0.00 1.00; C2 -0.06 0.73 2.17; C3 -0.47 2.18 2.17; H4 0.25 2.79 2.75; H5 -1.44 2.29 2.70; C6 0.23 0.08 3.50; H7 1.02 0.64 4.03; H8 0.55 -0.97 3.38; H9 -0.67 0.11 4.14; Ru(s) -0.18 0.47 -1.22; Al(s) 1.88 0.85 0.05; Al(s) -2.24 0.03 0.02; Al(s) 0.27 -1.70 0.13; Al(s) -0.60 2.61 0.21"}, "run_times": ["a search for a fragment's poses with the learned potential PET-MAD (93 atoms): 722 s on 16 vCPUs (AMD EPYC).", "relaxations with a learned potential, and not DFT (93 atoms): 20 s on one shared H100.", "rev-vdW-DF2 relaxation of a slab, 3 runs (84 to 93 atoms): 28 to 332 s each on 16 vCPUs (AMD EPYC).", "rev-vdW-DF2 single point on a slab, with a search for lower electronic states, 3 runs (84 to 93 atoms): 19 to 372 s each on 16 vCPUs (AMD EPYC).", "r²SCAN+rVV10 single point on a slab, with a search for lower electronic states, 2 runs (84 to 93 atoms): 89 to 148 s each on 16 vCPUs (AMD EPYC).", "optB88-vdW single point on a slab, with a search for lower electronic states, 2 runs (84 to 93 atoms): 42 to 59 s each on 16 vCPUs (AMD EPYC).", "RPBE single point on a slab, with a search for lower electronic states, 2 runs (84 to 93 atoms): 21 to 44 s each on 16 vCPUs (AMD EPYC).", "rev-vdW-DF2 force constants of an adsorbate by finite differences in the DFT code, 2 runs (93 atoms): 375 to 410 s each on 16 vCPUs (AMD EPYC)."]}